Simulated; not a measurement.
{"formula": "TiSbSe3", "space_group": "Pnma", "property": "magnetic ground state among collinear orders", "method": {"name": "r²SCAN+rVV10", "program": "dft", "known_error": "On metals with no moment on V to Ni or in an f shell in our tests, it told rightly whether a magnet has a net moment or is an antiferromagnet in 4 of 7, gave moments to 7 of 18 that have no magnetic order, and made weak magnets' moments several times too large. Its competing phases and elements may have used any of our builds. Put on one zero, their energies agreed within 0.13 meV per atom in nine of ten, but about one magnetic run in fifty ended in another state."}, "notes": ["The moments are spins alone, and a site's is that within a sphere whose radius is about 0.4 of its atom's shortest bond.", "A label such as Se1 counts that element's sites, in the structure's order.", "The values with spin–orbit coupling rest on a further run, with no atom moved and the spins started along c. All the others leave it out.", "The polarisation is averaged over about 0.1 eV.", "r²SCAN+rVV10 can give a metal moments that are too large, or that the real one lacks, and can choose the wrong order."], "caution": "Some of these results are doubtful; see the notes after them.", "values": {"magnetic_order": "ferromagnetic", "kind_of_order_is_decided_in_this_method": false, "net_moment_μB_per_formula_unit": 1.0, "magnetisation_T": 0.095, "site_moments_μB": {"Ti": 0.78, "Sb": 0.03, "Se1": -0.05}, "spin_polarisation_at_fermi_level_percent": 100, "whole_band_gap_of_the_insulating_spin_eV": 1.31, "with_spin_orbit": {"sizes_of_spin_moments_μB": {"Ti": 0.77}, "net_spin_moment_μB_per_formula_unit": 1.0}, "without_it_on_the_same_k_points": {"sizes_of_spin_moments_μB": {"Ti": 0.77}, "net_spin_moment_μB_per_formula_unit": 1.0}, "list_of_orders": [{"order": "parallel spins", "energy_meV_per_magnetic_atom": 0}, {"order": "spins opposed in none of the Ti–Ti pairs at 3.25 Å, all at 7.07 Å and half at 7.50 Å", "energy_meV_per_magnetic_atom": 1.2}, {"order": "spins opposed in none of the Ti–Ti pairs at 3.25 Å, none at 7.07 Å and all at 7.50 Å", "energy_meV_per_magnetic_atom": 2.7}, {"order": "spins opposed in half of the Ti–Ti pairs at 3.25 Å, half at 7.07 Å and all at 7.50 Å (0.6 μB on Ti)", "energy_meV_per_magnetic_atom": 76}]}, "structure": {"cell": {"a": 9.087, "b": 3.777, "c": 14.263}, "sites": [["Ti", "4c", 0.1309, 0.25, 0.0408], ["Sb", "4c", 0.032, 0.25, 0.6497], ["Se", "4c", 0.0146, 0.25, 0.8812], ["Se", "4c", 0.1748, 0.25, 0.4878], ["Se", "4c", 0.2823, 0.25, 0.2035]], "relaxed_in": "r²SCAN+rVV10", "starting_structure": "a calculated one from the Alexandria database"}, "ground_state": {"method": "r²SCAN+rVV10", "program": "dft", "energy_above_hull_meV_per_atom": 45}, "notes_on_the_results": {"notes": ["By their coarse meshes of k-points, the list's energies can be several meV off.", "The magnetic order is undecided, since the lowest states are too close to rank with confidence. One of them has opposed spins and no net moment, and the values are for another.", "This is the lowest state found from 12 collinear starts. The list's distances and energies, per Ti, are from rougher runs with fewer k-points, on the structure relaxed from parallel spins. With the two compared states relaxed and with the full k-points, the best other state lies 1.1 meV per Ti higher. The list leaves out further states, from +77 up.", "It is a half-metal, with its gap in the minority spin.", "The ground state's bands, in r²SCAN+rVV10, touch or overlap only slightly, and that functional can close a real gap."]}}